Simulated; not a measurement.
{"formula": "ScVO4", "space_group": "I4_1/a", "property": "phonon spectrum", "method": {"name": "harmonic phonons by finite displacements in r²SCAN", "program": "The DFT code for the forces and phonopy 4.13 for the interpolation, with our own scripts for the force constants and sums", "known_error": "In our tests of r²SCAN on insulators without moments, the highest optical frequency at Γ, without any longitudinal shift, was typically 1.3% from the measured one (91 crystals) and the entropy at 298 K 1.2% (62), with nine in ten within about 6 and 4%, but one soft polar mode was 30% too low."}, "notes": ["The force constants are from frozen waves at 10 distinct wavevectors, on a superlattice that is at least 13 Å across.", "The LO–TO splitting is from Born charges and ε∞ found by perturbation theory with r²SCAN.", "The optical frequencies at Γ are without the shift of the longitudinal modes.", "The sums over the modes are given whether or not the crystal survives to each temperature, and leave out anharmonicity and thermal expansion.", "An instability between the calculated wavevectors could be missed, as could a weak one to a uniform strain.", "The Debye temperature is that of a Debye spectrum with the same mean frequency, and can lie far from the usual one, which rests on the sound waves.", "The dispersion's lines are in the reciprocal axes of the conventional cell, and run from Γ up to the wave that doubles the primitive cell. At ζ = 0 the longitudinal modes have their shift for that direction.", "Wavevectors q are in the reciprocal axes of the conventional cell.", "The remaining notes are on the crystal's structure and ground state.", "In our tests on thirteen oxides of pentavalent V, the gap in r²SCAN was from 13% narrower than the measured one to 30% wider, and more often wider."], "structure": {"origin_choice": 2, "cell": {"a": 4.851, "c": 10.621}, "sites": [["Sc", "4a", 0, 0.25, 0.125], ["V", "4b", 0, 0.25, 0.625], ["O", "16f", 0.1617, 0.0111, 0.2928]], "relaxed_in": "r²SCAN", "starting_structure": "a calculated one from the Open Quantum Materials Database"}, "values": {"has_imaginary_modes": false, "highest_frequency_cm-1": 915, "optical_frequencies_at_gamma_cm-1": [185, 186, 191, 191, 195, 195, 228, 240, 240, 255, 257, 257, 263, 328, 341, 349, 349, 358, 358, 361, 454, 454, 456, 507, 534, 706, 717, 717, 760, 760, 815, 817, 839], "highest_longitudinal_frequency_at_gamma_cm-1": 914, "frequencies_at_zone_boundary_cm-1": {"q = (0, 0, 1)": [89, 89, 125, 125, 152, 152, 183, 183, 219, 219, 225, 225, 255, 255, 285, 285, 310, 310, 370, 370, 416, 416, 425, 425, 452, 452, 502, 502, 706, 706, 774, 774, 825, 825, 843, 843], "q = (1/2, 0, 1/2)": [89, 130, 150, 155, 194, 195, 206, 215, 228, 230, 247, 251, 256, 258, 276, 278, 317, 324, 327, 365, 383, 402, 413, 429, 458, 479, 479, 494, 700, 711, 733, 764, 805, 827, 842, 909], "q = (1/2, 1/2, 0)": [158, 158, 166, 166, 171, 171, 201, 201, 212, 212, 239, 239, 262, 262, 288, 288, 340, 340, 347, 347, 376, 376, 429, 429, 440, 440, 491, 491, 719, 719, 746, 746, 827, 827, 850, 850]}, "dispersion_cm-1": {"(ζ, 0, 0)": {"ζ = 0": [0, 0, 0, 185, 186, 191, 191, 195, 206, 228, 240, 240, 255, 257, 263, 317, 328, 341, 349, 358, 358, 361, 437, 454, 454, 456, 507, 534, 706, 717, 760, 760, 815, 817, 839, 914], "ζ = 1/2": [84, 112, 151, 179, 180, 201, 208, 218, 228, 230, 239, 243, 248, 271, 273, 295, 304, 322, 326, 370, 378, 412, 417, 435, 456, 466, 485, 490, 698, 707, 736, 765, 803, 827, 845, 909], "ζ = 1": [89, 89, 125, 125, 152, 152, 183, 183, 219, 219, 225, 225, 255, 255, 285, 285, 310, 310, 370, 370, 416, 416, 425, 425, 452, 452, 502, 502, 706, 706, 774, 774, 825, 825, 843, 843]}, "(ζ, ζ, 0)": {"ζ = 0": [0, 0, 0, 185, 186, 191, 191, 195, 206, 228, 240, 240, 255, 257, 263, 317, 328, 341, 349, 358, 358, 361, 437, 454, 454, 456, 507, 534, 706, 717, 760, 760, 815, 817, 839, 914], "ζ = 1/4": [89, 99, 145, 166, 187, 198, 203, 210, 225, 229, 232, 245, 267, 275, 280, 295, 305, 314, 339, 355, 371, 378, 432, 439, 446, 464, 479, 509, 719, 729, 743, 770, 779, 835, 837, 903], "ζ = 1/2": [158, 158, 166, 166, 171, 171, 201, 201, 212, 212, 239, 239, 262, 262, 288, 288, 340, 340, 347, 347, 376, 376, 429, 429, 440, 440, 491, 491, 719, 719, 746, 746, 827, 827, 850, 850]}, "(0, 0, ζ)": {"ζ = 0": [0, 0, 0, 185, 189, 191, 191, 195, 195, 228, 240, 240, 255, 257, 257, 328, 341, 349, 349, 358, 358, 361, 361, 454, 454, 456, 529, 534, 717, 717, 760, 760, 815, 817, 839, 858], "ζ = 1/2": [52, 52, 109, 158, 158, 173, 177, 204, 204, 224, 224, 238, 260, 260, 273, 307, 315, 315, 357, 373, 376, 399, 399, 446, 453, 453, 518, 520, 711, 711, 768, 768, 816, 827, 835, 854], "ζ = 1": [89, 89, 125, 125, 152, 152, 183, 183, 219, 219, 225, 225, 255, 255, 285, 285, 310, 310, 370, 370, 416, 416, 425, 425, 452, 452, 502, 502, 706, 706, 774, 774, 825, 825, 843, 843]}}, "density_of_states": {"bin_width_cm-1": 50, "percent_of_modes": [0, 2, 4, 12, 15, 10, 8, 7, 8, 9, 1, 0, 0, 1, 8, 3, 8, 2, 1]}, "mean_frequency_cm-1": 402, "mean_frequency_by_element_cm-1": {"Sc": 234, "V": 390, "O": 447}, "debye_temperature_of_the_mean_frequency_K": 771, "widest_gap_cm-1": 157, "branch_groups": [{"branches": 28, "range_cm-1": [0, 534], "kinetic_energy_percent": {"O": 64, "Sc": 21, "V": 15}}, {"branches": 8, "range_cm-1": [691, 915], "kinetic_energy_percent": {"O": 76, "V": 23}}], "zero_point_energy_meV_per_atom": 74.8, "vibrational_free_energy_meV_per_atom": {"50 K": 75, "100 K": 74, "200 K": 67, "298 K": 53, "600 K": -24, "1000 K": -181}, "vibrational_entropy_J_per_K_mol_atoms": {"50 K": 0.6, "100 K": 3.2, "200 K": 10.4, "298 K": 16.8, "600 K": 31.3, "1000 K": 43.3}, "isochoric_heat_capacity_J_per_K_mol_atoms": {"50 K": 1.6, "100 K": 6.6, "200 K": 14.1, "298 K": 18.1, "600 K": 22.7, "1000 K": 24.1}, "isochoric_specific_heat_at_298_K_J_per_g_K": 0.68, "mean_on_site_force_constant_N_per_m": {"Sc": 171, "V": 670, "O": 236}, "rms_displacement_along_one_axis_at_298_K_Å": {"Sc": 0.072, "V": 0.067, "O": 0.084}, "rms_displacement_along_one_axis_at_0_K_Å": {"Sc": 0.043, "V": 0.038, "O": 0.057}, "rms_displacement_by_axis_at_298_K_Å": {"Sc": {"c": 0.072, "perpendicular to c": 0.072}, "V": {"c": 0.078, "perpendicular to c": 0.061}, "O": {"c": 0.083, "perpendicular to c": 0.084}}}, "measured": ["Measured: highest zone-centre phonon 826.1 cm⁻¹ (powder, Raman)."], "ground_state": {"method": "r²SCAN", "program": "dft", "energy_above_hull_meV_per_atom": 24, "magnetic_order": "none"}, "notes_on_the_results": {"notes": ["The zone's boundary is listed only where a wave doubles the cell. The softest mode there has 38% of its kinetic energy on V, 31% on O and 30% on Sc, and moves the atoms mostly perpendicular to c.", "The remaining notes are on the crystal's structure and ground state.", "The crystal lies 24 meV per atom above another structure of this formula, a measured one (COD 4501809) in space group I4_1/amd."]}, "run_times": {"this_property": ["r²SCAN single point, 11 runs (12 atoms, 128 k-points): 5 to 17 s each on 4 vCPUs (AMD EPYC), summing to 2.2 min.", "r²SCAN single point, 87 runs: from 10 s (24 atoms, 64 k-points) to 43 s (48 atoms, 32 k-points) on 16 vCPUs, summing to 36 min.", "r²SCAN DFPT permittivity and Born charges with their ground state (12 atoms, 128 k-points, further k-points of its own for the field's response): 7 s on 16 vCPUs (AMD EPYC).", "phonopy, phonon spectrum and thermal properties from given force constants (12 atoms): 6 s on 4 vCPUs (AMD EPYC).", "phonopy, phonon density of states from given force constants (12 atoms): 4 s on 4 vCPUs (AMD EPYC).", "phonopy, phonon dispersion from given force constants (12 atoms): 1 s on 4 vCPUs (AMD EPYC).", "Together these used 9.7 vCPU-hours."]}}